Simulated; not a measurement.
{"formula": "Hf0.5Sc0.5Ge2", "space_group": "Cmcm", "property": "random alloy", "of": {"alloy": "Hf1-xScxGe2", "x": 0.5}, "method": {"name": "r²SCAN on a special quasirandom cell of 60 atoms, at 0 K and without the entropy of mixing", "program": "The DFT code, and icet 4.0 for the arrangement", "known_error": "We have no test on such alloys, and in our tests on eight alloys of two metals, the mixing energy missed the measured or fitted one by 17 meV per atom on average, and by 48 in Cu–Au."}, "notes": ["Neither end member was found to have moments, and the cell was calculated without spin.", "The distances are means over each shared site's 10 nearest atoms."], "structure": {"cell": {"a": 3.817, "b": 15.071, "c": 3.759}, "sites": [[{"Hf": 0.5, "Sc": 0.5}, "4c", 0, 0.1052, 0.25], ["Ge", "4c", 0, 0.4428, 0.25], ["Ge", "4c", 0, 0.7495, 0.25]], "relaxed_in": "r²SCAN", "starting_structure": "one between the relaxed HfGe2 and ScGe2, both begun in the structure of HfGe2, which is a measured one from the Crystallography Open Database"}, "values": {"mixing_energy_meV_per_atom": -16.9, "interaction_parameter_eV_per_shared_site": -0.203, "formation_energy_eV_per_atom": -0.544, "density_g_per_cm3": 7.89, "volume_Å3_per_atom": 18.02, "volume_above_vegards_law_percent": -0.4, "mean_nearest_neighbour_distances_Å": {"Hf–Ge": 2.89, "Sc–Ge": 2.89}}, "ground_state": {"method": "r²SCAN", "program": "dft", "energy_above_hull_meV_per_atom": 0}, "notes_on_the_results": {"notes": ["Among measured and predicted phases the hull is of ScHfGe4 (Amm2), and lies 17 meV per atom below the end members in this structure, from which the mixing energy is taken.", "The mixing energy takes the end members on the cell's own k-points, and would be −16.9 meV per atom with them on their usual meshes. In our tests on small cells of metals, the k-points left errors of up to 4 meV per atom in the mixing energy.", "The structure is the supercell's average, in HfGe2's symmetry, and the atoms lie up to 0.03 Å from its sites. A learned potential took the relaxation's first steps, and DFT finished it.", "The formation energy is relative to hcp Hf, hcp Sc (ferromagnetic in r²SCAN, unlike the real metal; the moments lower it by about 40 meV per atom) and diamond Ge.", "Another structure of this formula, one from the Materials Project in space group Amm2, is level with the crystal, and has nearly the same volume."]}, "run_times": {"this_property": ["r²SCAN single point, 12 runs (6 atoms): from 6 s (270 k-points, light settings) to 16 s (800 k-points) on 4 vCPUs (AMD EPYC), summing to 2.3 min.", "r²SCAN single point (60 atoms, 80 k-points): 4.8 min on 16 vCPUs (AMD EPYC).", "r²SCAN relaxation, 2 runs (6 atoms, 384 k-points, 5 steps): 15 to 16 s each on 4 vCPUs (AMD EPYC).", "r²SCAN relaxation, 3 runs (5 steps): from 6 s (6 atoms, 800 k-points) to 4.2 min (60 atoms, 36 k-points) on 16 vCPUs (AMD EPYC), summing to 4.5 min.", "r²SCAN single point with band energies, 2 runs (6 atoms): 7 s (384 k-points, bands at 302 k-points) and 10 s (448 k-points, bands at 330 k-points) on 16 vCPUs (AMD EPYC).", "r²SCAN single point with density of states (6 atoms, 160 k-points, 1,280-point k-mesh for the density of states): 14 s on 4 vCPUs (AMD EPYC).", "r²SCAN+SOC single point with density of states (6 atoms, 160 k-points, 1,280-point k-mesh for the density of states): 18 s on 16 vCPUs (AMD EPYC).", "The learned potential PET-MAD, first guess at the structure, which DFT may not use (6 atoms): 10 s on 4 vCPUs (Intel Xeon).", "The learned potential PET-MAD, relaxations of the shaken end members, with the choice of their supercell (60 atoms): 23 s on 4 vCPUs (Intel Xeon).", "icet and the learned potential PET-MAD, search for a special quasirandom structure, and its relaxation to start DFT from (60 atoms): 24 s on 4 vCPUs (Intel Xeon).", "Together these used 2.9 vCPU-hours.", "Of these, the runs added for a random alloy's supercell (methods run: r²SCAN, a learned potential) used 2.8 vCPU-hours.", "A calculation may also rest on runs that weren't added for it.", "Its runs, timed or not, include those on its pure end members."]}}